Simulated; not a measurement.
{"formula": "Sr2La2MgRu3O12", "space_group": "P1", "property": "Bader charges", "method": {"name": "r²SCAN, with Bader's analysis of the density", "program": "our DFT code", "known_error": "In our tests on over 100 crystals, our DFT code's and VASP's mean charges of an element differed by 0.01 e in the median, and by about 0.3 e at most, in perchlorates, where our DFT code's match a calculation with all the electrons."}, "notes": ["Sites are numbered by element in the order of the structure's list, and are given only where an element's atoms differ by 0.05 e or more.", "A Bader charge is not an oxidation state: in a salt it's usually smaller, and in an alloy it also counts how the atoms share the space.", "Our own script averages the atoms' charges, and gives any maximum of the density on a bond between two like atoms of a non-metal or metalloid to those atoms.", "Electrons between the atoms, as in an electride, count as an atom's unless the density has a maximum there.", "The remaining notes are on the crystal's structure and ground state.", "Without a U, r²SCAN can turn an insulating oxide or halide with moments into a metal.", "r²SCAN can give a metal moments that are too large, or that the real one lacks, and can choose the wrong order."], "caution": "The crystal's structure or ground state is in some doubt; see the notes after the results.", "values": {"mean_charges_e": {"Sr": 1.62, "La": 2.16, "Mg": 1.76, "Ru": 1.82, "O": -1.23}, "charges_of_unlike_sites_e": {"Ru1": 1.81, "Ru2": 1.96, "Ru3": 1.68, "O1": -1.18, "O2": -1.29, "O3": -1.29, "O4": -1.18, "O5": -1.29, "O6": -1.28, "O7": -1.18, "O8": -1.29, "O9": -1.17, "O10": -1.29, "O11": -1.16, "O12": -1.17}, "mean_basin_volumes_Å3": {"Sr": 15.2, "La": 17.6, "Mg": 4.4, "Ru": 10.5, "O": 12.0}}, "structure": {"cell": {"a": 5.585, "b": 5.58, "c": 7.867, "alpha": 90.11, "beta": 89.61, "gamma": 90.02}, "sites": [["Sr", "1a", 0, 0, 0], ["Sr", "1a", 0.4403, 0.5048, 0.4896], ["La", "1a", 0.5012, 0.5107, 0.0001], ["La", "1a", 0.9321, 0.0175, 0.4889], ["Mg", "1a", 0.4661, 0.0065, 0.2448], ["Ru", "1a", 0.4692, 0.0077, 0.7449], ["Ru", "1a", 0.9697, 0.5061, 0.2439], ["Ru", "1a", 0.9703, 0.508, 0.7451], ["O", "1a", 0.1763, 0.2154, 0.7057], ["O", "1a", 0.1796, 0.2284, 0.2808], ["O", "1a", 0.2482, 0.7156, 0.2084], ["O", "1a", 0.263, 0.7128, 0.784], ["O", "1a", 0.46, 0.0786, 0.9891], ["O", "1a", 0.4843, 0.9499, 0.5014], ["O", "1a", 0.6839, 0.2954, 0.7075], ["O", "1a", 0.6987, 0.2868, 0.2772], ["O", "1a", 0.755, 0.7918, 0.782], ["O", "1a", 0.7497, 0.7755, 0.2137], ["O", "1a", 0.9566, 0.4413, 0.9977], ["O", "1a", 0.9762, 0.5833, 0.4913]], "relaxed_in": "r²SCAN", "starting_structure": "a calculated one from the Materials Project"}, "ground_state": {"method": "r²SCAN", "program": "our DFT code", "energy_above_hull_meV_per_atom": 4, "magnetic_order": "ferromagnetic"}, "notes_on_the_results": {"notes": ["The remaining notes are on the crystal's structure and ground state.", "Learned potentials relaxed some other structures of this formula and put them higher, and DFT didn't calculate them, so one may still be lower.", "The ground state leaves out spin–orbit coupling, which is strong on Ru, and can change or remove the moments, and with them the order and any gap."]}, "run_times": {"this_property": ["Our DFT code, r²SCAN single point with Bader charges (20 atoms, 400 k-points, spin-polarised): 3.5 min on 16 vCPUs (AMD EPYC)."]}}